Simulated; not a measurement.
{"formula": "MgPt5Bi", "space_group": "P4/mmm", "property": "optical response and colour of a metal", "method": {"name": "r²SCAN", "program": "dft", "known_error": "In our tests on 21 metals, its reflectance near 633 nm missed the measured one by 4 percentage points in the median, but by 19 to 28 in copper, TiN and AuAl₂, and in an earlier test by 38 in VN."}, "notes": ["The spectrum is that of independent particles, without local fields or spin–orbit coupling. The free electrons' damping isn't calculated, but taken as 0.1 eV. The transitions between bands are smeared by 0.1 eV, and their lifetimes, which would smooth peaks and dips, are left out.", "A reflectance is a flat surface's at normal incidence, and the colour is that of its mirror reflection in daylight. They and ε are means over polarisations. The film is free-standing and has that mean ε, and the sunlight is AM1.5G. The sphere is far smaller than the wavelength, and a value for a range is a mean over photon energy.", "The lowest plasmon is taken as the first energy at which ε₁ rises through zero with an ε₂ under 2, or under 5 if that zero is sharp."], "values": {"unscreened_plasma_energy_of_free_electrons_eV": 4.47, "polarisation_of_plasmon_and_onset": "none, as they are those of the mean ε", "lowest_plasmon_eV": null, "interband_onset_eV": null, "reflectance_percent": {"450 nm": 66, "550 nm": 67, "633 nm": 66, "650 nm": 66}, "permittivity_at_633_nm": {"ε1": -9.0, "ε2": 32}, "interband_ε2": {"0.5 eV": 34, "0.75 eV": 51, "1 eV": 71, "1.25 eV": 52, "1.5 eV": 43, "2 eV": 31, "3 eV": 13, "5 eV": 5.4}, "plasmonic_quality_−ε1/ε2_at_633_nm": 0.29, "colour_CIELAB": {"L*": 85, "a*": 0, "b*": 0, "C*": 1}, "sunlight_absorbed_by_an_opaque_piece_percent": 33, "daylight_through_a_10_nm_film_percent": 15, "width_of_hyperbolic_range_eV": 0.0, "absorption_of_a_small_sphere_in_water_um2_per_um3": {"400 to 700 nm": 12, "700 to 1350 nm": 3.1}, "mean_interband_ε2_from_800_to_2500_nm": 53}, "structure": {"cell": {"a": 3.946, "c": 7.908}, "sites": [["Mg", "1a", 0, 0, 0], ["Pt", "1c", 0.5, 0.5, 0], ["Pt", "4i", 0, 0.5, 0.2468], ["Bi", "1d", 0.5, 0.5, 0.5]], "relaxed_in": "r²SCAN", "starting_structure": "a calculated one from the Alexandria database"}, "ground_state": {"method": "r²SCAN", "program": "dft", "energy_above_hull_meV_per_atom": 44, "magnetic_order": "none"}, "notes_on_the_results": {"notes": ["The free electrons' plasma energy is 4.47 eV (4.4 across c and 4.5 along c). The mean ε₁ first rises through zero at 0.61 eV, but with an ε₂ of 44 that is too damped to count as a plasmon. The mean ε has no plasmon up to 24 eV.", "Up to 8 eV, the mean ε₂ of the transitions between bands has a local peak of 73 at 1.0 eV. It is already over 1 at 0.3 eV, the lowest energy that is looked at, so no onset is given.", "At 633 nm, depending on the polarisation, it reflects 63% across c and 73% along c, a contrast of 10 points.", "The absorption of a small sphere of it in water has no strong, clear peak between 0.5 and 5 eV, but rises to 95 μm² per μm³ by 5 eV. The sphere's plasmon needs ε₁ near −3.5 and a small ε₂.", "From 7.86 eV to 8 eV, the highest that is looked at, ε₁ is negative for one polarisation and positive for another. But to count as hyperbolic it has to be larger in size than ε₂ in both, and no such range is 0.05 eV wide. Within that stretch it comes nearest at 7.99 eV, where ε is 0.05 + 3.3i across c and −0.96 + 3.0i along c."]}, "run_times": {"this_property": ["r²SCAN single point with independent-particle optics (7 atoms, 486 k-points, 120 bands, k·p interpolation between the k-points): 1.8 min on 4 vCPUs (AMD EPYC)."]}}